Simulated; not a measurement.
{"step": "MoH2(Cp)* → MoH(Cp)* + H*", "abbreviations": {"Cp": "cyclopentadienyl, C5H5"}, "face": "Mo(111)", "about": "Part of a network of reactions for the thermal atomic layer deposition of Mo on itself. The slab was cut from the crystal at rev-vdW-DF2's lattice (a = 3.149 Å), and is 9.7 Å thick, with its lowest 50% of atoms held. In rev-vdW-DF2 its surface energy is 8% above that of the lowest face that was tried, (110). In rev-vdW-DF2's tests of this slab with Cl, CO and an adatom, a finer k-mesh than the energies' moved an energy of adsorption by up to 0.03 eV (1.5%), a wider cell (where the site was the same) by 0.010 eV (0.6%), and more held layers by 0.06 eV (3.7%), where the percentages are of those energies' mean size.", "method": "Plane-wave PAW DFT in our DFT code. rev-vdW-DF2 made the structures and vibrations, from starts that learned potentials proposed, and r²SCAN+rVV10, optB88-vdW and RPBE are single points on those structures. optB88-vdW is close kin to rev-vdW-DF2, so their agreement shows little, and RPBE has no dispersion, so it binds large fragments too weakly. A star marks what is adsorbed. Each fragment is alone in its cell on a clean face, where a film that grows is crowded and rough. Energies are electronic, with no zero-point energy unless they say so. The slab is Mo84, with its lowest 42 atoms held, in a cell of 1.20 nm² by 27.5 Å, with a dipole correction. Its k-mesh is 2×2 shifted for structures and 3×3 shifted for energies, which are extrapolated from a Gaussian smearing of 0.2 eV. Each energy had a search for lower electronic states. rev-vdW-DF2's also tested for a magnet, and the other methods have spin only where it found one. Wavenumbers are with the slab held still, so by the reduced mass the stretch of a bond to one of its atoms is too low, by up to about half where that atom is much the lighter. Reactants and products are each at their lowest found, and apart, from runs that aren't among those timed here. Atoms count as bonded within 1.22 times the sum of their covalent radii plus 0.1 Å, and hollows of different stacking aren't told apart.", "search": "The learned potential PET-MAD began 18 scans and 40 guesses with the bonds half made, and refined the lowest, which it also tried at 24 other places. Another learned potential climbed from 32 copies of the lowest tops. DFT tried 3 of the lowest paths, and a lower one may exist. Moves between sites and conformers are taken to be faster than the step. One calculator jumped between all these structures, which is the likely cause of any warning on its trajectory's energy.", "known_errors": ["Against 15 barriers of small molecules on Ru, Rh, Ir and NiAl, derived from measurements (three are those of functionals that match molecular beams, one of them RPBE), the mean absolute error was 0.41 eV (46% of the mean size) in rev-vdW-DF2, 0.50 (55%) in r²SCAN+rVV10, 0.35 (39%) in optB88-vdW and 0.16 (18%) in RPBE. On average rev-vdW-DF2 put the 7 from the gas 0.56 eV (77%) too low, the 5 splittings on the surface 0.29 eV (31%) too low and the 3 recombinations 0.28 eV (22%) too high. In rev-vdW-DF2, 29 differences between them of over 0.2 eV (0.87 on average) were 58% off, and 86% had the right sign. So rev-vdW-DF2 missed our pass mark (0.2 eV and 25%, with differences under 50% off and 85% right in sign). RPBE met it. Trends between faces are barely tested. No measured case had a halogen, a precursor or a large ligand, or was on Mo or a silicide.", "In all 26 whole reactions that were checked against tabulated enthalpies (of metal halides, carbonyls and RuO₄), all four methods put the way from the gaseous precursor to the film too far uphill, by a mean 1.6 to 1.9 eV a molecule (47% to 57% of the mean size). Their spread doesn't show this error, and how it's shared among the steps is unknown.", "A random 162 steps were searched again on PET-MAD alone, about three times as hard and from another seed. In rev-vdW-DF2 its top was over 0.1 eV lower (about 14% of a typical barrier) in 24, and that much higher in 11. Only 10 of the lower ones were converged saddles that lead to the products, and those were at most 0.5 eV lower.", "As a test of the program alone, VASP made r²SCAN+rVV10 single points on the same structures for 1099 steps of smaller fragments without spin. Its barriers differed from our DFT code's by a mean 0.004 eV (0.6% of their mean size), and by at most 0.03."], "outcome": "The top is a saddle that was converged on DFT's forces, with a negative curvature along its mode. DFT relaxations from its two sides gave the structures before and after it. Those could stop at 0.05 eV/Å, so either may be a shelf and no true minimum.", "top_above_the_reactants_eV": {"rev-vdW-DF2": 0.13, "r²SCAN+rVV10": 0.14, "optB88-vdW": 0.12, "RPBE": 0.14, "range": "0.02 eV, 15% of their mean size (0.02 eV without RPBE)"}, "reaction_energy_eV": {"rev-vdW-DF2": -0.12, "r²SCAN+rVV10": -0.14, "optB88-vdW": -0.14, "RPBE": -0.15, "range": "0.03 eV, 22% of their mean size (0.02 eV without RPBE)", "signs": "agree"}, "rates": {"about": "By transition-state theory, at kT/h over the highest in free energy of the top and the two sides, with no tunnelling, diffusion or count of equivalent paths. Where two fragments meet, a constant is per site, and is to be multiplied by both coverages. The adsorbate's atoms vibrate harmonically on a rigid slab, with imaginary modes and those under 50 cm⁻¹ raised to that, which understates the entropy of what is loosely bound.", "°C": [200, 300, 400], "forward": {"rev-vdW-DF2_zero_point_change_to_the_top_eV": -0.04, "rev-vdW-DF2_prefactor_over_the_top_at_300_°C_per_s": "9.0e+12", "log10_rate_constant_per_s": {"rev-vdW-DF2": [12.0, 12.2, 12.4], "r²SCAN+rVV10": [11.9, 12.1, 12.3], "optB88-vdW": [12.0, 12.2, 12.4], "RPBE": [11.8, 12.1, 12.3], "range": [0.2, 0.1, 0.1], "range_without_RPBE": [0.1, 0.1, 0.1]}}, "backward": {"rev-vdW-DF2_zero_point_change_to_the_top_eV": -0.01, "rev-vdW-DF2_prefactor_over_the_top_at_300_°C_per_s": "5.4e+12", "log10_rate_constant_per_s": {"rev-vdW-DF2": [10.2, 10.7, 11.0], "r²SCAN+rVV10": [9.8, 10.4, 10.7], "optB88-vdW": [10.1, 10.6, 10.9], "RPBE": [9.8, 10.3, 10.7], "range": [0.4, 0.4, 0.3], "range_without_RPBE": [0.4, 0.3, 0.3]}}}, "in_rev-vdW-DF2": {"apart": {"MoH2(Cp)*": "Mo to 7 Mo; H to 2 Mo (×2)", "MoH(Cp)*": "Mo to 7 Mo; H to 2 Mo", "H*": "H to 2 Mo"}, "along_the_path": {"before": {"eV_against_the_top_on_the_structures_mesh": -0.11, "parting_Mo1–H12_Å": 1.93, "bonded": "Mo to 7 Mo; H to 2 Mo (×2)"}, "top": {"eV_against_the_top_on_the_structures_mesh": 0.0, "parting_Mo1–H12_Å": 2.52, "bonded": "Mo to 7 Mo; H to 2 Mo (×2)"}, "after": {"eV_against_the_top_on_the_structures_mesh": -0.15, "parting_Mo1–H12_Å": 3.85, "bonded": "Mo to 7 Mo; H to 2 Mo (×2)"}}, "at_the_top": {"bonds_to_the_slab_Å": {"Mo1–Mo(s)": [2.67, 2.69, 2.74, 2.91, 3.04, 3.17, 3.19], "H12–Mo(s)": [1.9, 1.93], "H13–Mo(s)": [1.97, 1.99]}, "own_bonds_Å": {"Mo1–C2": 2.32, "Mo1–C4": 2.33, "C2–C4": 1.44, "Mo1–C6": 2.35, "C4–C6": 1.43, "Mo1–C8": 2.36, "C6–C8": 1.43, "Mo1–C10": 2.36, "C2–C10": 1.43, "C8–C10": 1.42, "Mo1–H13": 1.94}, "bader_charge_e": -0.69, "bader_charges_e": {"Mo1": 0.58, "C2": -0.19, "C4": -0.14, "C6": -0.13, "C8": -0.12, "C10": -0.12}, "work_function_eV": {"clean": 4.27, "with_it": 3.85}, "d_band_centre_of_the_bonded_atoms_when_clean_eV": -0.17, "largest_move_of_a_slab_atom_Å": 0.13, "wavenumbers_cm-1": "343i 38 55 69 123 144 170 313 333 339 569 575 773 779 789 800 814 858 866 887 956 978 983 1020 1034 1044 1090 1099 1234 1270 1328 1344 1393 1400 3027 3117 3133 3141 3153", "structure_Å": "Mo1 0.00 0.00 1.10; C2 -1.49 -0.77 2.71; H3 -2.38 -1.40 2.56; C4 -1.49 0.67 2.77; H5 -2.35 1.31 2.60; C6 -0.19 1.09 3.17; H7 0.13 2.12 3.33; C8 0.61 -0.07 3.38; H9 1.66 -0.09 3.68; C10 -0.19 -1.22 3.11; H11 0.13 -2.25 3.18; H12 1.65 -1.91 1.03; H13 1.73 0.87 1.04; Mo(s) 0.13 -0.06 -1.57; Mo(s) 1.83 1.90 -0.66; Mo(s) -2.41 0.44 -0.71; Mo(s) 0.96 -2.48 -0.65; Mo(s) -0.76 2.36 0.06; Mo(s) 2.66 -0.57 0.07; Mo(s) -1.60 -1.97 0.07"}}, "run_times": ["a search for a fragment's poses with the learned potential PET-MAD (97 atoms): 898 s on 16 vCPUs (Intel Xeon).", "a search for a step's saddles with the learned potential PET-MAD (97 atoms): 368 s on 16 vCPUs (AMD EPYC).", "rev-vdW-DF2 search for a saddle and its ends in our DFT code, with the learned potential PET-MAD choosing the steps, 2 runs (97 atoms): 1,917 to 2,179 s each on 16 vCPUs (Intel Xeon).", "rev-vdW-DF2 relaxation of a slab in our DFT code (84 atoms): 71 s on 16 vCPUs (Intel Xeon).", "rev-vdW-DF2 single point on a slab in our DFT code, with a search for lower electronic states, 3 runs (84 to 97 atoms): 73 to 847 s each on 16 vCPUs (AMD EPYC, Intel Xeon).", "r²SCAN+rVV10 single point on a slab in our DFT code, with a search for lower electronic states, 2 runs (84 to 97 atoms): 220 to 592 s each on 16 vCPUs (AMD EPYC, Intel Xeon).", "optB88-vdW single point on a slab in our DFT code, with a search for lower electronic states, 2 runs (84 to 97 atoms): 70 to 106 s each on 16 vCPUs (AMD EPYC).", "RPBE single point on a slab in our DFT code, with a search for lower electronic states, 2 runs (84 to 97 atoms): 80 to 133 s each on 16 vCPUs (AMD EPYC, Intel Xeon).", "searches for saddles and their ends with a learned potential, and not DFT (97 atoms): 20 s on one shared H100.", "rev-vdW-DF2 force constants of an adsorbate by finite differences in our DFT code, 3 runs (97 atoms): 689 to 2,173 s each on 16 vCPUs (AMD EPYC, Intel Xeon)."]}